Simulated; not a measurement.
{"formula": "Zr3O3N2", "space_group": "Cmc2_1", "property": "effective masses", "method": {"name": "r²SCAN without spin–orbit coupling or phonons, as the bare bands' conductivity masses, averaged over each edge's carriers at 300 K", "program": "The DFT code and BoltzTraP2 26.3.1", "known_error": "In our tests against HSE06 with spin–orbit coupling, r²SCAN's mean masses were 8% off for the electrons of 12 semiconductors and 13% off for the holes of nine, which were mostly too light."}, "notes": ["A carrier's mass is the harmonic mean over directions.", "The distance to the next band is the least at one k-point, among the states within 0.1 eV of the edge.", "Coordinates of k are in the reciprocal axes of the conventional cell.", "The remaining notes are on the crystal's structure and ground state.", "The gap in r²SCAN is typically 20 to 30% too narrow, by our tests."], "values": {"electron_mass_mₑ": 1.4, "electron_masses_by_direction_mₑ": {"along a": 0.63, "along b": 3.0, "along c": 6.7}, "electron_density_of_states_mass_mₑ": 3.7, "effective_density_of_conduction_states_at_300_K_per_cm3": 1.8e+20, "conduction_bottom_at": "near k = (0, 0.83, 0)", "distance_to_the_next_conduction_band_eV": 0.0, "hole_mass_mₑ": 2.3, "hole_masses_by_direction_mₑ": {"along c": 1.1, "along b": 3.1, "along a": 12}, "hole_density_of_states_mass_mₑ": 4.8, "effective_density_of_valence_states_at_300_K_per_cm3": 2.6e+20, "valence_top_at": "near k = (0.18, 1, 0)", "distance_to_the_next_valence_band_eV": 0.24}, "structure": {"cell": {"a": 3.966, "b": 10.741, "c": 10.794}, "sites": [["Zr", "4a", 0, 0.1352, 0], ["Zr", "4a", 0, 0.1372, 0.3839], ["Zr", "4a", 0, 0.1841, 0.69], ["O", "4a", 0, 0.0433, 0.822], ["O", "4a", 0, 0.245, 0.1793], ["O", "4a", 0, 0.308, 0.5203], ["N", "4a", 0, 0.048, 0.5524], ["N", "4a", 0, 0.2924, 0.8636]], "relaxed_in": "r²SCAN", "starting_structure": "a calculated one from the Materials Project"}, "ground_state": {"method": "r²SCAN", "program": "dft", "energy_above_hull_meV_per_atom": 67, "magnetic_order": "none"}, "notes_on_the_results": {"notes": ["The remaining notes are on the crystal's structure and ground state.", "Another structure of this formula, one from the Materials Project in space group Cm, lies 64 meV per atom below the crystal."]}, "run_times": {"this_property": ["r²SCAN single point with band energies, 5 runs (16 atoms, 48 k-points): from 12 s (bands at 60 k-points) to 30 s (bands at 320 k-points) on 16 vCPUs (AMD EPYC), summing to 1.9 min.", "r²SCAN single point with band energies (16 atoms, 48 k-points, bands at 2 k-points): 8 s on 4 vCPUs (AMD EPYC).", "BoltzTraP2, band interpolation and Boltzmann transport (16 atoms, 7 bands, 554 irreducible k-points): 6 s on 4 vCPUs (Intel Xeon).", "Together these used 32 vCPU-minutes."]}}